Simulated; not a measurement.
{"formula": "La4O4Se3", "space_group": "Amm2", "property": "band gap", "method": {"name": "HSE06, without phonons or spin–orbit coupling, but for the values that name the coupling", "program": "dft", "known_error": "In our tests on 150 semiconductors to which it gave 1 to 4 eV, HSE06 missed the measured gap by 0.3 eV on average, and was up to about 1 eV too narrow in ionic ones."}, "notes": ["HSE06's band edges were sought on its k-mesh, at points where the ground state's bands lie at or near their edges, and where its own levels pointed to a narrower gap. So a place that symmetry doesn't fix is usually taken from those bands, and is only rough.", "Coordinates of k are in the reciprocal axes of the conventional cell."], "structure": {"cell": {"a": 8.571, "b": 4.107, "c": 13.245}, "sites": [["La", "2a", 0, 0, 0], ["La", "2b", 0.5, 0, 0.0174], ["La", "4c", 0.2368, 0, 0.6844], ["O", "2a", 0, 0, 0.5864], ["O", "2b", 0.5, 0, 0.6148], ["O", "4c", 0.244, 0, 0.0892], ["Se", "2a", 0, 0, 0.3106], ["Se", "4c", 0.3548, 0, 0.3569]], "relaxed_in": "r²SCAN", "starting_structure": "a measured one from the Crystallography Open Database"}, "values": {"band_gap_eV": 2.24, "gap_type": "indirect", "valence_top_at": "near k = (0.5, 0.33, 1)", "conduction_bottom_at": "zone-boundary point k = (0.5, 0, 0)", "least_direct_gap_eV": 2.28, "least_direct_gap_at": "zone-boundary point k = (0.5, 0, 0)", "band_gap_with_spin_orbit_eV": 2.23}, "measured": ["The measured optical gap is about 1.9 eV, at an unstated temperature, by diffuse reflectance, taken here to be of the form with space group Amm2 (Strobel et al., Inorganic Chemistry, 2008).", "A measured optical gap includes the effect of vibrations, which usually narrow it, by as much as 1 eV in the widest gaps. The exciton's binding lowers it too, and only some calculations include that. It can lie above a calculated one where the gap is indirect or forbidden, or where it is read from a Tauc plot, which depends on the kind of transition that is assumed.", "Measured: band gap 1.89 eV (diffuse reflectance)."], "ground_state": {"method": "r²SCAN", "program": "dft", "energy_above_hull_meV_per_atom": 0, "band_gap_eV": 1.82, "magnetic_order": "none"}, "notes_on_the_results": {"notes": ["The gap with spin–orbit coupling is HSE06's, less the 0.01 eV that the coupling takes from the gap in r²SCAN on this structure."]}, "run_times": {"this_property": ["HSE06 single point with band energies (11 atoms, 48 k-points, bands at 2 k-points): 76 s on 16 vCPUs (AMD EPYC).", "r²SCAN+SOC single point with band energies (11 atoms, 48 k-points, with a search for the band edges): 1.9 min on 16 vCPUs (AMD EPYC).", "Together these used 51 vCPU-minutes.", "Of these, the runs added for a study of the band edges with spin–orbit coupling used 31 vCPU-minutes."]}}